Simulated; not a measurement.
{"formula": "Sr2CaIrO6", "space_group": "I4/m", "property": "infrared spectrum", "method": {"name": "r²SCAN, from the harmonic vibrations at Γ and the Born charges, with those charges from Berry phases, and with the electronic permittivity in HSE06", "program": "our DFT code", "known_error": "In our tests of r²SCAN on 200 measured infrared and Raman lines of 41 crystals, half of the frequencies were within 1.6% and nine in ten within 7%, soft ones worst, but no intensity was compared with a measurement; none of those tests was on a magnet."}, "notes": ["In our tests HSE06's electronic permittivity was 5% below the measured one in MnO, and 7 to 25% below PBEsol+U's in four oxides.", "By symmetry, the optical modes are 3Ag + 3Bg + 3Eg, seen in Raman spectra alone; 4Au + 5Eu, seen in infrared spectra alone; and Bu, seen in neither.", "Only a few kinds of bond are examined in naming a mode's motion, so it may also stretch others.", "An imaginary frequency means that in r²SCAN the crystal would distort along that vibration.", "The lines are at their harmonic, transverse frequencies, and a negative one is imaginary. Stability away from Γ wasn't calculated. Intensities are areas, averaged over directions and for a mole of the formula as it's written. A relative one has the largest as 100, and is null where symmetry forbids the line. Brackets give the direction of the field that is absorbed. Only the main shares of the kinetic energy are given.", "The values leave out spin–orbit coupling.", "The remaining notes are on the crystal's structure and ground state.", "The magnetic orders were compared without spin–orbit coupling, which is strong on Ir, and can change which is lowest.", "r²SCAN can choose the wrong magnetic order, or give one to a crystal that really has none."], "caution": "The crystal's structure or ground state is in some doubt; see the notes after the results.", "values": {"infrared_active_lines": 9, "strongest_line_cm-1": null, "as_calculated_for_the_unstable_structure": {"strongest_line_cm-1": 606, "its_intensity_km_per_mol": 3790, "total_intensity_km_per_mol": 10019, "highest_polar_longitudinal_frequency_cm-1": 762, "lines": [{"frequency_cm-1": -68, "symmetry": "Eg", "relative_intensity": null, "raman_active": true, "kinetic_energy": "O 81%, Sr 19%", "motion": "turns IrO₆ groups"}, {"frequency_cm-1": 103, "symmetry": "Eu (⊥ c)", "relative_intensity": 16, "raman_active": false, "kinetic_energy": "Sr 63%, Ir 21%, O 16%"}, {"frequency_cm-1": 133, "symmetry": "Eg", "relative_intensity": null, "raman_active": true, "kinetic_energy": "Sr 81%, O 19%"}, {"frequency_cm-1": 135, "symmetry": "Bg", "relative_intensity": null, "raman_active": true, "kinetic_energy": "Sr 100%"}, {"frequency_cm-1": 148, "symmetry": "Au (∥ c)", "relative_intensity": 6, "raman_active": false, "kinetic_energy": "Sr 64%, Ir 26%"}, {"frequency_cm-1": 227, "symmetry": "Ag", "relative_intensity": null, "raman_active": true, "kinetic_energy": "O 100%", "motion": "turns IrO₆ groups"}, {"frequency_cm-1": 248, "symmetry": "Eu (⊥ c)", "relative_intensity": 12, "raman_active": false, "kinetic_energy": "O 70%, Ca 29%", "motion": "bends IrO₆ groups"}, {"frequency_cm-1": 279, "symmetry": "Eu (⊥ c)", "relative_intensity": 19, "raman_active": false, "kinetic_energy": "O 47%, Ca 45%"}, {"frequency_cm-1": 293, "symmetry": "Au (∥ c)", "relative_intensity": 18, "raman_active": false, "kinetic_energy": "Ca 80%, O 18%"}, {"frequency_cm-1": 303, "symmetry": "Bu", "relative_intensity": null, "raman_active": false, "kinetic_energy": "O 100%", "motion": "bends IrO₆ groups"}, {"frequency_cm-1": 347, "symmetry": "Eu (⊥ c)", "relative_intensity": 28, "raman_active": false, "kinetic_energy": "O 56%, Ir 26%, Ca 18%", "motion": "bends IrO₆ groups"}, {"frequency_cm-1": 347, "symmetry": "Au (∥ c)", "relative_intensity": 19, "raman_active": false, "kinetic_energy": "O 61%, Ir 29%", "motion": "bends IrO₆ groups"}, {"frequency_cm-1": 381, "symmetry": "Eg", "relative_intensity": null, "raman_active": true, "kinetic_energy": "O 100%", "motion": "bends IrO₆ groups"}, {"frequency_cm-1": 400, "symmetry": "Bg", "relative_intensity": null, "raman_active": true, "kinetic_energy": "O 100%", "motion": "bends IrO₆ groups"}, {"frequency_cm-1": 592, "symmetry": "Ag", "relative_intensity": null, "raman_active": true, "kinetic_energy": "O 100%", "motion": "stretches Ir–O antisymmetrically"}, {"frequency_cm-1": 597, "symmetry": "Bg", "relative_intensity": null, "raman_active": true, "kinetic_energy": "O 100%", "motion": "stretches Ir–O antisymmetrically"}, {"frequency_cm-1": 606, "symmetry": "Eu (⊥ c)", "relative_intensity": 100, "raman_active": false, "kinetic_energy": "O 93%", "motion": "stretches Ir–O antisymmetrically"}, {"frequency_cm-1": 631, "symmetry": "Au (∥ c)", "relative_intensity": 47, "raman_active": false, "kinetic_energy": "O 94%", "motion": "stretches Ir–O antisymmetrically"}, {"frequency_cm-1": 772, "symmetry": "Ag", "relative_intensity": null, "raman_active": true, "kinetic_energy": "O 100%", "motion": "stretches Ir–O symmetrically"}]}}, "structure": {"cell": {"a": 5.744, "c": 8.324}, "sites": [["Sr", "4d", 0, 0.5, 0.25], ["Ca", "2a", 0, 0, 0], ["Ir", "2b", 0, 0, 0.5], ["O", "4e", 0, 0, 0.2684], ["O", "8h", 0.2105, 0.3319, 0]], "relaxed_in": "r²SCAN", "starting_structure": "a calculated one from the Open Quantum Materials Database"}, "ground_state": {"method": "r²SCAN", "program": "our DFT code", "energy_above_hull_meV_per_atom": 13, "magnetic_order": "antiferromagnetic"}, "repeats": [{"of": "the infrared spectrum", "report": ["Where the record gives no value, any figure that this repeat has for it isn't a value either.", "The force constants were calculated again, by displacements in VASP with r²SCAN, on the first calculation's structure, with no atom relaxed again. The highest mode lies at 774 cm⁻¹. The lowest lies at 69i."]}], "notes_on_the_results": {"notes": ["No line or strength counts as a value, since the structure is unstable.", "The Born charges, as means over directions and each element's atoms, are 2.51 for Sr, 3.45 for Ca, 6.32 for Ir and −2.47 for O. A line's dipole needn't follow from the mean Born charges, since their principal values run from −4.11 to −1.58 for O.", "The remaining notes are on the crystal's structure and ground state.", "The crystal lies 13 meV per atom above another structure of this formula, one from the Materials Project in space group P2_1/c.", "Without a U, the gap in r²SCAN of a compound with moments on an open d shell can be several times too narrow."]}, "run_times": {"this_property": ["Our DFT code, r²SCAN finite-difference Γ-point phonons with their ground state (20 atoms, 96 k-points, spin-polarised): 5.7 min on 16 vCPUs (Intel Xeon).", "Our DFT code, r²SCAN single point with Berry-phase polarisation, 14 runs (20 atoms, 245 k-points, spin-polarised): 11 to 87 s each on 16 vCPUs, summing to 9.2 min.", "Our DFT code, HSE06 single point (20 atoms, 36 k-points, spin-polarised): 52 s on 16 vCPUs (Intel Xeon).", "Our DFT code, HSE06 DFPT permittivity and Born charges with their ground state (20 atoms, 36 k-points, further k-points of its own for the field's response, spin-polarised): 7.6 min on 32 vCPUs (Intel Xeon).", "Together these used 8.3 vCPU-hours."]}}